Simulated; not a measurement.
{"formula": "LaAg5", "space_group": "P6/mmm", "property": "electric field gradients and quadrupole couplings", "method": {"name": "r²SCAN", "program": "dft", "known_error": "In our tests on 74 crystals, 83 quadrupole couplings of various elements lay typically 10% from the measured ones, and within 25% four times in five, though small ones can be far off."}, "notes": ["The gradients are for atoms at rest. Vzz is the tensor's principal value of largest size. A coupling is the size of eQVzz/h, for the isotope's tabulated quadrupole moment Q (Stone, IAEA, INDC(NDS)-0833, 2021). A site's number counts its element's sites in the structure's order."], "caution": "Some of these results are doubtful; see the notes after them.", "values": {"sites": {"La": {"Vzz_1e21_V_per_m2": -1.52, "asymmetry": 0.0, "Vzz_axis": "along c (towards a neighbouring Ag)", "isotope": "139La", "quadrupole_coupling_size_MHz": 7.57, "highest_NQR_line_MHz": 1.62}, "Ag1": {"Vzz_1e21_V_per_m2": 6.09, "asymmetry": 0.0}, "Ag2": {"Vzz_1e21_V_per_m2": 5.02, "asymmetry": 0.0}}}, "structure": {"cell": {"a": 4.712, "c": 6.73}, "sites": [["La", "1a", 0, 0, 0], ["Ag", "1b", 0, 0, 0.5], ["Ag", "4h", "1/3", "2/3", 0.2921]], "relaxed_in": "r²SCAN", "starting_structure": "a calculated one from the Alexandria database"}, "ground_state": {"method": "r²SCAN", "program": "dft", "energy_above_hull_meV_per_atom": 83, "magnetic_order": "none"}, "notes_on_the_results": {"notes": ["At La, a coarser mesh of k-points changes the gradient by 9%.", "At Ag1 and Ag2, a coarser mesh of k-points may change the gradient by up to a quarter, or by 0.04 × 10²¹ V/m² where it is small.", "The remaining notes are on the crystal's structure and ground state.", "Another structure of this formula, one from Alexandria in space group F-43m, lies 75 meV per atom below the crystal."]}, "run_times": {"this_property": ["r²SCAN single point with electric field gradients, 2 runs (6 atoms): 32 s (1,960 k-points) and 49 s (3,468 k-points) on 4 vCPUs (Intel Xeon)."]}}